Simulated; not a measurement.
{"formula": "CaPd3P", "space_group": "P4/nmm", "property": "relaxed structure and formation energy", "method": {"name": "r²SCAN", "program": "dft", "known_error": "On compounds other than oxides and halides in our tests, it missed measured formation enthalpies by 0.06 eV per atom and volumes by 1.6% on average. Its competing phases and elements may have used any of our builds. Put on one zero, their energies agreed within 0.13 meV per atom in nine of ten, but about one magnetic run in fifty ended in another state."}, "notes": ["A learned potential took the relaxation's first steps, and DFT finished it. No distortion of lower symmetry was looked for, except any that an order of spins or orbitals brings, so the crystal may be unstable against one.", "The hull is built from a list of measured and predicted phases of these elements, in the same method. Most of those were relaxed by a learned potential and then loosely by DFT, which in a few left the potential's cell as it was.", "In our tests the cohesive energies of 22 transition metals missed by 0.4 eV per atom on average, and a compound carries its elements' errors in proportion.", "The states at the Fermi level are averaged over about 0.1 eV.", "A label such as Pd1 counts that element's sites, in the structure's order.", "The formation energy is relative to fcc Ca, fcc Pd (ferromagnetic in r²SCAN, unlike the real metal; the moments lower that metal by about 10 meV per Pd atom) and black P (measured enthalpies usually start from red P or else from white P, which lies higher)."], "structure": {"origin_choice": 2, "cell": {"a": 5.737, "c": 5.349}, "sites": [["Ca", "2a", 0.75, 0.25, 0], ["Pd", "2c", 0.25, 0.25, 0.1471], ["Pd", "4e", 0, 0, 0.5], ["P", "2c", 0.25, 0.25, 0.7273]], "relaxed_in": "r²SCAN", "before_relaxation": {"source": "a calculated one, made by putting other elements into a structure from the Materials Project or the Crystallography Open Database and relaxing it with the learned potential PET-OMat", "space_group": "P4/nmm", "origin_choice": 2, "cell": {"a": 5.803, "c": 5.354}, "sites": [["Ca", "2a", 0.75, 0.25, 0], ["Pd", "2c", 0.25, 0.25, 0.1465], ["Pd", "4e", 0, 0, 0.5], ["P", "2c", 0.25, 0.25, 0.7261]]}}, "values": {"formation_energy_eV_per_atom": -0.854, "energy_above_hull_meV_per_atom": 0, "cohesive_energy_eV_per_atom": 4.41, "band_gap_eV": 0.0, "states_at_fermi_level_per_eV_per_atom": 0.44, "unenhanced_sommerfeld_coefficient_mJ_per_K2_per_mol_of_atoms": 1.05, "density_g_per_cm3": 7.36, "volume_Å3_per_atom": 17.61, "magnetic_order": "none", "dimensions_of_bonding": 3, "is_polar": false, "nearest_neighbours_Å": {"Pd–P": 2.25, "Ca–Pd": 2.97}, "neighbours": {"Ca": "12 Pd (4 at 2.97 and 8 at 3.36 Å) and 4 P at 3.22 Å", "Pd1": "1 P at 2.25 Å, 4 Pd at 2.77 Å and 4 Ca at 2.97 Å", "Pd2": "2 P at 2.36 Å (180° apart), 6 Pd (2 at 2.77 and 4 at 2.87 Å) and 4 Ca at 3.36 Å", "P": "5 Pd (1 at 2.25 and 4 at 2.36 Å) and 4 Ca at 3.22 Å"}, "lowest_mixture_of_other_formulas": [{"formula": "Ca2Pd6P", "space_group": "R-3m", "share_of_atoms": 0.493, "formation_energy_eV_per_atom": -0.799, "structure_is_by_analogy": true}, {"formula": "Ca2Pd4P3", "space_group": "I-4m2", "share_of_atoms": 0.319, "formation_energy_eV_per_atom": -0.978, "structure_is_by_analogy": true}, {"formula": "Ca3Pd20P6", "space_group": "Fm-3m", "share_of_atoms": 0.187, "formation_energy_eV_per_atom": -0.703, "structure_is_from": "Alexandria"}], "energy_above_that_mixture_meV_per_atom": -15}, "notes_on_the_results": {"notes": ["Through its 4 P, Ca shares edges with 4 Ca, and corners with 4 Ca (Ca–P–Ca 126°). That count leaves out Pd.", "Another structure of this formula, one from OQMD in space group Aea2, lies 2 meV per atom above the crystal, which counts as a tie, and has nearly the same volume.", "No lower state came from starting with parallel spins."]}, "run_times": {"relaxation_and_ground_state": ["r²SCAN single point, 5 runs (10 atoms): from 6 s (48 k-points, spin-polarised) to 14 s (180 k-points, spin-polarised, light settings) on 4 vCPUs, summing to 48 s.", "r²SCAN relaxation (10 atoms, 250 k-points, 6 steps): 13 s on 4 vCPUs (AMD EPYC 9R45).", "r²SCAN single point with band energies (10 atoms, 250 k-points, bands at 138 k-points): 49 s on 4 vCPUs (Intel Xeon Platinum 8375C).", "Together these used 7.3 vCPU-minutes."]}}